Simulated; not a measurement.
{"formula": "CoRh5", "space_group": "Pmmm", "property": "magnetic ground state among collinear orders", "method": {"name": "r²SCAN", "program": "dft", "known_error": "On metals of V to Ni other than oxides and halides in our tests, it told rightly whether a magnet has a net moment or is an antiferromagnet in 82 of 96, made strong magnets' net moments 14% too large on average, and gave moments to 13 of 22 that have no magnetic order. Its competing phases and elements may have used any of our builds. Put on one zero, their energies agreed within 0.13 meV per atom in nine of ten, but about one magnetic run in fifty ended in another state."}, "notes": ["The moments are spins alone, and a site's is that within a sphere whose radius is about 0.4 of its atom's shortest bond.", "A label such as Rh2 counts that element's sites, in the structure's order.", "r²SCAN puts the magnetic metals Cr, Fe and Co too low in energy beside many of their compounds, so one that has been made can seem unstable, most of all where that element is among its competing phases.", "Plain r²SCAN's moments in the antiferromagnetic metals that we tested were about right where the measured ones are large, but 1 to 2 μB too high where those are about 2 μB or less. Plain r²SCAN also gives moments, small or large, to many metals that have no magnetic order."], "caution": "Some of these results are doubtful; see the notes after them.", "values": {"magnetic_order": "antiferromagnetic", "kind_of_order_is_decided_in_this_method": true, "net_moment_μB_per_formula_unit": 0.0, "site_moments_μB": {"Co": [2.18, -2.18], "Rh2": [0.12, -0.12], "Rh3": [0.48, -0.48]}, "list_of_orders": [{"order": "the ground state's order (spins opposed in none of the Co–Co pairs at 2.67 Å, none at 3.75 Å and all at 8.01 Å)", "energy_meV_per_magnetic_atom": -17.3}, {"order": "spins opposed in none of the Co–Co pairs at 2.67 Å, none at 3.75 Å and half at 8.01 Å", "energy_meV_per_magnetic_atom": -7.8}, {"order": "parallel spins", "energy_meV_per_magnetic_atom": 0}, {"order": "spins opposed in none of the Co–Co pairs at 2.67 Å, all at 3.75 Å and none at 8.01 Å", "energy_meV_per_magnetic_atom": 51}, {"order": "spins opposed in all of the Co–Co pairs at 2.67 Å, all at 3.75 Å and all at 8.01 Å", "energy_meV_per_magnetic_atom": 98}]}, "structure": {"cell": {"a": 2.671, "b": 3.75, "c": 8.006}, "sites": [["Co", "1a", 0, 0, 0], ["Rh", "1h", 0.5, 0.5, 0.5], ["Rh", "2q", 0, 0, 0.3292], ["Rh", "2t", 0.5, 0.5, 0.16]], "relaxed_in": "r²SCAN", "starting_structure": "a calculated one from the Alexandria database"}, "ground_state": {"method": "r²SCAN", "program": "dft", "energy_above_hull_meV_per_atom": 40}, "notes_on_the_results": {"notes": ["By their coarse meshes of k-points, the list's energies can be several meV off.", "Another structure of this formula, one from Alexandria in space group P-3m1, lies 5 meV per atom below the crystal.", "Spins are parallel out to 7.96 Å, and opposed in half of the Co–Co pairs at 8.01 Å and in all at 8.44 Å. The spins form alternating (001) layers, 8.0 Å apart.", "This is the lowest state found from 13 collinear starts. The list's distances and energies, per Co, are from rougher runs with fewer k-points, on the structure relaxed from parallel spins. With the two compared states relaxed and with the full k-points, this state lies 18.2 meV per Co below parallel spins. The list leaves out further states, from +82 up."]}}